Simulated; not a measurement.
{"formula": "Fe2Ni5Pt2", "space_group": "C2/m", "property": "orbital make-up of the electronic states", "method": {"name": "r²SCAN, with Löwdin's projections of the states", "program": "our DFT code", "known_error": "In our tests on 61 crystals, our DFT code and VASP agreed within 0.05 eV on a centre and 1 point on a share nine times in ten, but another choice of orbitals often changes a share by 10 to 60% of itself, and typically moves a centre by 0.1 eV, or by 0.3 for an early metal's d and 0.7 for a metal's p."}, "notes": ["Our DFT code projects the states on free atoms' orbitals, made orthogonal by Löwdin's method, and our own script averages over energy, so counts and shares are approximate.", "A shell's centre is the mean energy of the middle 80% of its filled states, over all its element's atoms, and its marks are the means around their 10% and 90% points. Its count includes its share of the bonds, so a formally empty shell has one too.", "Energies are from the Fermi level, and states are counted down to −12 eV. A shell may have gaps between its marks, so its centre is a mean and needn't be a level. Weight in a distant band can pull a mark far out, and the centre too.", "Densities of states are of both spins, and are converged to about 5%, except beside narrow peaks and in dips. Those at the Fermi level are averaged over about 0.1 eV, so beside a steep edge they take in its tail.", "The rest of the states lies in shells that aren't named, such as most elements' outer s, or in no orbital, as between the atoms. Most metals' empty p shells aren't projected on, so their neighbours' counts and shares take in part of that weight.", "These states are calculated without spin–orbit coupling, which would split Pt 5d.", "The remaining notes are on the crystal's structure and ground state.", "r²SCAN puts the magnetic metals Cr, Fe and Co too low in energy beside many of their compounds, so one that has been made can seem unstable, most of all where that element is among its competing phases.", "r²SCAN can give a metal moments that are too large, or that the real one lacks, and can choose the wrong order."], "structure": {"cell": {"a": 13.193, "b": 2.618, "c": 6.916, "beta": 113.86}, "sites": [["Fe", "4i", 0.4867, 0, 0.6724], ["Ni", "2a", 0, 0, 0], ["Ni", "4i", 0.1427, 0, 0.6643], ["Ni", "4i", 0.3354, 0, 0.0157], ["Pt", "4i", 0.1822, 0, 0.3164]], "relaxed_in": "r²SCAN", "starting_structure": "a calculated one from the Alexandria database"}, "values": {"filled_shells": {"Fe 3d": {"electrons_per_atom": 6.6, "centre_eV": -3.39, "lower_mark_eV": -5.4, "upper_mark_eV": -1.1}, "Ni 3d": {"electrons_per_atom": 8.8, "centre_eV": -2.21, "lower_mark_eV": -4.2, "upper_mark_eV": -0.8}, "Pt 5d": {"electrons_per_atom": 9.0, "centre_eV": -4.07, "lower_mark_eV": -6.4, "upper_mark_eV": -1.2}}, "states_at_the_fermi_level_per_eV_per_atom": 0.75, "mean_states_per_eV_per_atom_in_ranges_from_the_fermi_level": {"−1.5 to 0 eV": 1.43, "−0.3 to 0 eV": 0.79, "0 to 0.3 eV": 0.88, "0 to 1.5 eV": 0.81}, "shares_at_the_fermi_level_percent": {"Ni 3d": 57, "Fe 3d": 19, "Pt 5d": 11, "the rest": 14}, "states_at_the_fermi_level_per_eV_per_atom_of_its_element": {"Fe 3d": 0.63, "Ni 3d": 0.77, "Pt 5d": 0.36}}, "ground_state": {"method": "r²SCAN", "program": "our DFT code", "energy_above_hull_meV_per_atom": 128, "magnetic_order": "ferromagnetic"}, "notes_on_the_results": {"notes": ["Within 1.5 eV of the Fermi level the density of states, per eV and atom and averaged over about 0.1 eV, is highest (2.40) at −1.30 eV. Within 1.5 eV of the Fermi level it is lowest (0.66) at the upper end of that range."]}, "run_times": {"this_property": ["Our DFT code, r²SCAN single point with density of states (9 atoms, 1,176 k-points, 7,436-point k-mesh for the density of states, spin-polarised): 6.2 min on 16 vCPUs (Intel Xeon)."]}}